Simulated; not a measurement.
{"formula": "Ti2NbCo9", "space_group": "R-3m", "property": "magnetocrystalline anisotropy and orbital moments", "method": {"name": "r²SCAN with spin–orbit coupling, in the projected form, by second variation, summed by tetrahedra, without the spins' canting", "program": "dft", "known_error": "On 20 ferromagnetic metals in our tests, given their measured structures and orders, it had the measured easy direction for 16 and the anisotropy constant within a factor of two for 10, but another order can reverse its sign. r²SCAN has no unique form for spins that can tilt. On 60 random magnets with small cells, in the DFT code but with smearing, older PAW data and coarser k-meshes, the spin–orbit part in its multicollinear form, which we trust less, differed from the projected form's by a median of 21%, and had the other sign for 6."}, "notes": ["The anisotropy field is 2K/M, the magnetic hardness is √(K/μ₀M²), and the bound on the energy product is for a coercivity as large as that field.", "The anisotropy is for 0 K, and includes the dipolar energy. We haven't tested the orbital moments against measurements.", "An element's sites are numbered as they come in the structure.", "The remaining notes are on the crystal's structure and ground state.", "r²SCAN puts the magnetic metals Cr, Fe and Co too low in energy beside many of their compounds, so one that has been made can seem unstable, most of all where that element is among its competing phases.", "r²SCAN can give a metal moments that are too large, or that the real one lacks, and can choose the wrong order."], "structure": {"cell": {"a": 4.706, "c": 23.082}, "sites": [["Ti", "6c", 0, 0, 0.1399], ["Nb", "3a", 0, 0, 0], ["Co", "3b", 0, 0, 0.5], ["Co", "6c", 0, 0, 0.335], ["Co", "18h", 0.1637, 0.8363, 0.2485]], "relaxed_in": "r²SCAN", "starting_structure": "a calculated one from the Alexandria database"}, "values": {"anisotropy_constant_MJ_per_m3": 0.71, "anisotropy_energy_meV_per_magnetic_atom": 0.073, "easy_axis": "c", "direction_is_clear_of_the_k_point_error": true, "anisotropy_field_T": 2.0, "magnetic_hardness_parameter": 1.08, "bound_on_the_energy_product_kJ_per_m3": 151, "spin_magnetisation_T": 0.87, "orbital_moments_μB": {"spins along c": {"Ti": -0.027, "Nb": -0.011, "Co1": 0.085, "Co2": 0.077, "Co3": 0.069}, "spins along a": {"Ti": -0.032, "Nb": -0.006, "Co1": 0.076, "Co2": 0.071, "Co3": 0.073}}}, "ground_state": {"method": "r²SCAN", "program": "dft", "energy_above_hull_meV_per_atom": 83, "magnetic_order": "ferrimagnetic"}, "notes_on_the_results": {"notes": ["Spin–orbit coupling is added to the collinear state by second variation. In r²SCAN the spin moments within atomic spheres are Ti −0.80, Nb −0.41, Co1 1.68, Co2 1.59, Co3 1.66 μB. The magnetic atoms are taken to be those of Co1, Co2 and Co3.", "The easy axis is c. Spins at right angles to it, along a, cost 0.073 meV per magnetic atom more, so K = 0.71 MJ/m³, to within about 0.03 from the k-points and how they are summed.", "In meV per magnetic atom, the energy along a less that along c is made of +0.062 from spin–orbit coupling in second variation with smearing, +0.004 from removing the smearing and +0.007 from the dipolar fields between the atoms (without a sample's shape). Half the change in each element's spin–orbit energy is Ti −0.004, Nb −0.004, Co +0.068. That splits what two elements cause together equally between them, and would add up to the first part if second order were exact.", "Orbital moments are means over a site's atoms, projected on orthogonalised (Löwdin) atomic orbitals, in second variation, and positive where parallel to the atom's spin.", "The dipolar part is summed over the spin density of the run without spin–orbit coupling. It leaves out each atom's field on itself, taking an atom to be all the points that lie nearest to it.", "In its projected form, r²SCAN sees the spin density only along the direction that is being tested, so a tilt of the spins away from that direction has no exchange field. Symmetry lets the spins cant when they lie along some of these directions. The projected form leaves out the energy of that canting, which can exceed the whole anisotropy, and reverse its sign.", "The finest k-mesh has 2,048 points. The directions' energies are summed on it by tetrahedra, which have no smearing but converge more slowly with the k-mesh. The density, the spin and orbital moments and the elements' shares have a Gaussian smearing of 0.1 eV. The PAW data and the cutoff, of 561 eV, are the defaults of the DFT code."]}, "run_times": {"this_property": ["r²SCAN single point (12 atoms, 256 k-points, spin-polarised): 20 s on 4 vCPUs (Intel Xeon).", "NumPy and SciPy, dipolar sum over the spin density: 4 s on 4 vCPUs (Intel Xeon).", "r²SCAN single point with force-theorem magnetic anisotropy, continued from the converged state (12 atoms, 256 k-points, 2,048-point k-mesh for the non-self-consistent bands, spin-polarised): 3.1 min on 4 vCPUs (Intel Xeon).", "Together these used 14 vCPU-minutes."]}}